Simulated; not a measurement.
{"formula": "CeMoO4Cl", "space_group": "P2_1/c", "property": "relaxed structure and ground state", "method": {"name": "AM05", "program": "VASP 6.6.1", "in_general": "The crystal is relaxed with density functional theory in VASP, a plane-wave PAW code, using AM05, a GGA functional, with spin. DFT starts from a learned potential's guess (PET-MAD or PET-OMat) where that lies near the starting structure, and from the starting structure too where the guess goes far. A few collinear magnetic orders are tried wherever a moment survives, and the relaxation keeps the starting symmetry unless such an order lowers it. All this is at 0 K, for perfectly ordered crystals, without zero-point energy, spin–orbit coupling, a Hubbard U or long-range dispersion forces. VASP gives the energies, forces and stresses, and our own optimiser moves the atoms and the cell, with the stress corrected for the finite cutoff.", "caveats": ["The ground state's runs didn't search the filling of the open d or f shell, so a state of lower energy, perhaps with a gap, may have been missed."]}, "notes": ["Ce's 4f electrons are in the valence. Functionals often place such levels poorly, and we haven't tested AM05 on them."], "caution": "Some of these results are doubtful; see the notes after them.", "structure": {"cell": {"a": 9.636, "b": 5.882, "c": 7.513, "beta": 90.27}, "sites": [["Ce", "4e", 0.2149, 0.1866, 0.1233], ["Mo", "4e", 0.3513, 0.7497, 0.8752], ["O", "4e", 0.2625, 0.0259, 0.4125], ["O", "4e", 0.2666, 0.0259, 0.8347], ["O", "4e", 0.331, 0.6787, 0.6245], ["O", "4e", 0.469, 0.2495, 0.6241], ["Cl", "4e", 0.0145, 0.7304, 0.6279]], "relaxed_in": "AM05", "starting_structure": "a measured one from the Crystallography Open Database", "before_relaxation": {"space_group": "Pc", "cell": {"a": 9.551, "b": 5.793, "c": 7.95, "beta": 90.01}, "sites": [["Ce", "2a", 0, 0.0497, 0], ["Ce", "2a", 0.414, 0.4504, 0.2494], ["Mo", "2a", 0.5642, 0.002, 0.0349], ["Mo", "2a", 0.8492, 0.4941, 0.7833], ["O", "2a", 0.4694, 0.2714, 0.5238], ["O", "2a", 0.4751, 0.2634, 0.9682], ["O", "2a", 0.5465, 0.0702, 0.2514], ["O", "2a", 0.6711, 0.4984, 0.2404], ["O", "2a", 0.7446, 0.0269, 0.5009], ["O", "2a", 0.8568, 0.4391, 0.0015], ["O", "2a", 0.9351, 0.2304, 0.2746], ["O", "2a", 0.9403, 0.239, 0.7199], ["Cl", "2a", 0.1822, 0.4896, 0.9986], ["Cl", "2a", 0.2301, 0.0092, 0.2474]]}}, "values": {"volume_Å3_per_atom": 15.21, "density_g_per_cm3": 5.23, "band_gap_eV": 0.0, "magnetic_order": "ferromagnetic", "net_spin_moment_μB_per_formula_unit": 0.66, "largest_atomic_spin_moment_μB": 0.54}, "measured": ["The calculation began from the structure of COD 7714750 (Jiao et al., Dalton Transactions, 2023, doi:10.1039/d3dt03640e)."], "notes_on_the_results": {"notes": ["Relaxed CeMoO₄Cl: space group P2_1/c, 28 atoms in the primitive cell, 15.21 Å³ per atom, 5.23 g/cm³", "The crystal began in space group Pc with 28 atoms in the primitive cell, and ended within 0.03 Å of this higher symmetry.", "Neighbours: Ce has 6 O at 2.36 to 2.48 Å and 3 Cl (1 at 2.91, 1 at 2.94 and 1 at 3.12 Å) [1 more Cl at 3.94 Å]. Mo has 5 O at 1.73 to 1.94 Å [MoO₅ trigonal bipyramid]. O1 and O2 have 1 Mo at 1.84 to 1.86 Å and 2 Ce at 2.36 to 2.42 Å. O3 has 2 Mo at 1.93 and 1.94 Å (152° apart) and 1 Ce at 2.42 Å. O4 has 1 Mo at 1.73 Å and 1 Ce at 2.48 Å. Cl has 3 Ce (1 at 2.91, 1 at 2.94 and 1 at 3.12 Å). The shortest Ce–Mo distance is 3.44 Å, Mo–Mo 3.76 Å and Ce–Ce 3.83 Å.", "DFT ends in this structure both from the starting structure and from a learned potential's guess.", "Elemental O couldn't be calculated in AM05, so there is no formation energy.", "Elemental Cl couldn't be calculated in AM05, so there is no formation energy.", "Magnetism: undecided, since the lowest states are too close to rank with confidence. One has opposed spins and no net moment, and the results here are for another, which is ferromagnetic, with a net moment of 0.66 μB per formula unit (μ₀M = 0.073 T). The moments within atomic spheres, whose radii are about 0.4 of each atom's shortest bond and so grow with it, are Ce 0.54, Mo 0.04 μB.", "This is the lowest state found from nine collinear starts. On the structure relaxed from parallel spins, rougher runs with fewer k-points give the states these energies in meV per Ce, by the share of Ce–Ce pairs that are opposed: parallel, 0; all at 3.83 Å, all at 5.03 Å and none at 6.21 Å, +3.5; all at 3.83 Å, all at 5.03 Å and all at 6.21 Å, +3.6; none at 3.83 Å, none at 5.03 Å and all at 6.21 Å, +3.7. With each relaxed and with the full k-points, the best other state lies 3.3 meV per Ce higher. The list leaves out further states, from +5.1 up.", "Band gap (AM05): none, so it is a metal. Its Fermi level lies about 0.5 eV above a gap of about 1.3 eV, with 4 electrons between them for every 28 atoms. The density of states at the Fermi level, averaged over about 0.1 eV, is 1.35 per eV per atom. Its spin polarisation is 84%, in favour of the majority spin."]}, "run_times": {"this_calculation": ["The learned potential PET-MAD, first guess at the structure, which DFT may not use (28 atoms): 16 s on 4 vCPUs (AMD EPYC).", "VASP, AM05 single point, 11 runs (light settings): from 3.6 min (28 atoms, 36 k-points) to 54 min (28 atoms, 12 k-points, spin-polarised) on 32 vCPUs, summing to 2.5 h.", "The learned potential PET-OMat, finite-difference Hessian to precondition DFT's relaxation, 10 runs (28 atoms): 11 to 23 s each on 4 vCPUs, summing to 2.8 min.", "VASP, AM05 relaxation, 10 runs (28 atoms): from 45 min (48 k-points, 10 steps) to 4.9 h (48 k-points, spin-polarised, 10 steps) on 32 vCPUs, summing to 29 h.", "VASP, AM05 single point with band energies (28 atoms, 120 k-points, bands at 96 k-points, spin-polarised): 48 min on 32 vCPUs (AMD EPYC).", "Together these used 1031 vCPU-hours."]}}